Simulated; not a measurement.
{"formula": "CoPSe", "space_group": "P2_1/c", "property": "band gap under pressure", "method": {"name": "r²SCAN, from cells of slightly less and more volume with the shape and atoms relaxed, at 0 K", "program": "dft", "known_error": "In our tests of r²SCAN on nine mostly stiff crystals without moments, the gap's dE/d ln V was on average 1.0 eV from the measured one and its dE/dP 7 meV per GPa, though a soft crystal's error per GPa can be many times that."}, "caution": "Some of these results are doubtful; see the notes after them.", "structure": {"cell": {"a": 5.786, "b": 5.572, "c": 5.731, "beta": 104.89}, "sites": [["Co", "4e", 0.2349, 0.0142, 0.2462], ["P", "4e", 0.1357, 0.1251, 0.8602], ["Se", "4e", 0.3453, 0.6244, 0.1564]], "relaxed_in": "r²SCAN", "starting_structure": "a calculated one from the Alexandria database"}, "values": {"gap_slope_with_pressure_meV_per_GPa": 1.6, "gap_slope_with_log_volume_eV": -0.23, "least_direct_gap_slope_with_log_volume_eV": -0.74, "hydrostatic_bulk_modulus_GPa": 139}, "ground_state": {"method": "r²SCAN", "program": "dft", "energy_above_hull_meV_per_atom": 0, "band_gap_eV": 0.3, "magnetic_order": "none"}, "notes_on_the_results": {"notes": ["With 1% less and more volume (steps of 0.01 in ln V), and the shape and atoms relaxed, the pressure changes by +1.43 and −1.35 GPa, which is a bulk modulus of 139 GPa. Each 1% of volume changes a by 0.37%, b by 0.30% and c by 0.33%, and the angles too.", "The r²SCAN gap changes by +3 meV when squeezed and by −1 meV when stretched, so dE/d ln V is −0.23 eV and dE/dP is 1.6 meV per GPa. The two sides differ, so that slope is rough.", "The least direct gap changes by +8 meV when squeezed and by −7 meV when stretched, so its dE/d ln V is −0.74 eV and its dE/dP is 5.3 meV per GPa.", "A slope of under 1 eV in the volume is within the method's error, so even its sign is unsure.", "The remaining notes are on the crystal's structure and ground state.", "In r²SCAN, a gap as narrow as this crystal's is often half the real one, or less."]}, "run_times": {"this_property": ["r²SCAN relaxation in a fixed cell, 7 runs (12 atoms, 240 k-points): from 10 s (1 step) to 36 s (4 steps) on 16 vCPUs (Intel Xeon), summing to 2.6 min.", "r²SCAN single point with band energies, 3 runs (12 atoms): from 12 s (150 k-points, bands at 214 k-points) to 21 s (126 k-points, bands at 225 k-points) on 16 vCPUs (Intel Xeon), summing to 51 s.", "Together these used 55 vCPU-minutes."]}}